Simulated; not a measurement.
{"film": "amorphous In–Sb oxide (In:Sb = 5:1)", "atoms_in_a_cell": {"In": 50, "Sb": 10, "O": 100}, "method": "Plane-wave PAW calculations in our DFT code, on periodic amorphous cells of 52 to 72 metal atoms, which a learned potential quenched and r²SCAN relaxed. The other methods are single points there, and the nuclei are at rest. DD-PBE0 has 1/ε∞ of exact exchange, and HISS is a double range-separated hybrid. DD-RSH-CAM has Thomas and Fermi's range here, counting any filled outer d shells, which isn't fitted to ε(q) as the published method's is. In the gaps that share is 0.25 and that range 1.27 Å⁻¹, while for ε∞ DD-PBE0's share is 1.11 over r²SCAN's ε∞ of the cell. The structures are from the one k-point (¼, ¼, ¼), and the levels and masses from a 2×2×2 mesh that includes Γ. Permittivities are by perturbation theory, with the field on a shifted 2×2×2 mesh in r²SCAN, and at that one k-point in DD-PBE0, which lowered a hybrid's ε∞ by 1% in a cell of InGaZnO₄. The middle of the smooth cutoff is at 540 eV, or 510 in the hybrids and 570 in TASK, and the ageing's trials were at 330.", "film's_making": "The film is modelled by 6 cubic and periodic cells of 160 atoms, with no surface and no hydrogen of their own. They're fully oxidised (In at +3, Sb at +5), so no cation dopes them, and they have no carriers. A learned potential cooled each from a melt, at 30 K/ps from 1,900 to 700 K, at no pressure. Its cations began mixed at random, and cells so small can't show whether they would separate. 4 more of this film's cells were dropped for an O–O bond. r²SCAN relaxed the cells to zero pressure, though a cube keeps a shear stress, mostly of 1 to 2 GPa, and aged them: it put a vacancy (neutral, and +2) or a proton at each O, or a hydride beside each metal atom, relaxed, undid that and relaxed again, and kept forms that were over 0.04 eV lower with no O–O or metal–metal bond. A wider search can still find lower ones. A sputtered or ALD film isn't made so, and its structure may differ.", "definitions": "The gap is from the highest filled level to the lowest empty one. The former is a localised tail state, so it isn't a Tauc gap. An edge's zero is the electrostatic potential within 0.5 Å of the O nuclei, less the free atom's, as a mean. It depends on the PAW datasets, so only changes between films in one method mean anything. Those aren't band offsets, since the zero moves with O's neighbours, as a core level does. The mass is the mean of three at the conduction band's minimum, with no carriers. The ions' part is harmonic and at fixed strain, and one soft mode can raise it greatly, so a film's is its cells' median. A metal atom is bonded to each O within 2.65 Å for In and 2.55 Å for Sb. The number of atoms that a state is spread over is the inverse of the sum of their shares' squares. Bragg strength is the mean of the three largest |⟨exp(ik·r)⟩|², and crystal-like atoms are counted by Steinhardt's q₆, each for the more ordered of the cations and the anions. A cell that passed 0.35 or 25% was dropped.", "known_errors": "The following tests are of the same methods in amorphous In–Ga–Zn oxides, and not in this film. In one cell of InGaZnO₄, Γ alone gave gaps within 0.05 eV (1.1%) of this mesh's in r²SCAN, TASK, HSE06, PBE0, DD-RSH-CAM and G₀W₀, and finer meshes raised r²SCAN's ε∞ by 0.4%. G₀W₀'s gap there, at Γ, was 21% wider from HSE06 than from r²SCAN. Before any ageing, eight cells of InGaZnO₄ that were three times as large had mean gaps at Γ 11 ± 4% narrower in r²SCAN and 7 ± 2% in HSE06 than eight of 168 atoms (with standard errors). So the gap isn't converged in size, probably since a larger cell holds a deeper tail state. In r²SCAN those cells were 1.3 ± 0.8% denser, and their mean bonds 0.1 to 0.2% longer. For ten cells drawn at random across the films, r²SCAN in VASP (at 600 eV, with its own PAW datasets) gave gaps at Γ 1.2 to 2.7% narrower than our DFT code's, and pressures of 0.8 to 1.1 GPa, which our DFT code's stiffnesses turn into 0.8 to 1.2% more volume. With harder datasets, at 750 eV and Γ alone, one of them had −0.6 GPa.", "lab_check": "Measured amorphous oxides with Sn, Si or Mg were compared with the nearest of our films, or with a mean of two. Films with W, Al, Hf or any other added cation weren't checked, nor were any masses, edges or permittivities. Four densities, of In–Si and In–Sn oxides, were 7.2% off in r²SCAN (root mean square), and their changes by 60% of the measured ones, which misses our bars of 5 and 50%. In–Si's three were 5 to 9% too high and In–Sn's 4% too low, but they were measured in different ways. With no bar set, ours were 16 and 21% denser than an ALD Sn–Zn oxide and SnO₂ from solution. The peaks of nine In–O, Sn–O and Zn–O bond lengths were 0.8% off (root mean square), within our bar of 2%. Against six measured gaps of oxides with Sn or Mg, HSE06's were 17 to 45% too narrow (31% on average), which misses our bar of 15%, r²SCAN's 63% and TASK's 36%, while DD-RSH-CAM's were on average 18% too wide. HISS's and DD-PBE0's were 12 and 15% off, either way (root mean squares). No method gave the changes from film to film better than guessing none, though the papers' ways of reading a gap differ by about as much as their films do. A measured gap is an extrapolated onset, which leaves out the tail states that set these.", "cell": 3, "structure_in_r²SCAN": {"cube's_side_Å": 12.8033, "positions_Å": ["In 4.109 12.754 5.069", "In 10.416 5.102 11.479", "In 1.756 4.264 7.349", "In 4.479 5.534 2.479", "In 11.298 0.031 1.851", "In 0.625 12.338 10.175", "In 7.064 10.808 12.721", "In 7.429 10.300 5.275", "In 11.230 10.216 6.096", "In 7.024 0.531 6.862", "In 1.000 5.559 10.506", "In 10.023 2.904 2.552", "In 3.869 0.344 8.267", "In 6.859 4.729 12.415", "In 3.746 2.612 1.008", "In 3.207 8.021 4.660", "In 8.558 9.783 8.729", "In 3.919 6.526 8.019", "In 4.099 3.110 4.790", "In 7.080 1.310 12.674", "In 2.298 9.079 10.663", "In 8.388 3.632 5.759", "In 5.518 8.881 10.400", "In 7.535 12.562 3.052", "In 2.957 2.612 10.393", "In 12.205 8.368 12.301", "In 0.174 3.071 0.336", "In 0.604 0.426 6.464", "In 11.751 5.943 1.452", "In 6.275 6.688 5.481", "In 8.627 6.042 2.700", "In 8.330 2.825 9.874", "In 1.268 1.627 3.158", "In 8.588 7.904 12.010", "In 3.720 12.292 11.678", "In 11.989 8.771 9.150", "In 7.119 12.223 9.885", "In 9.182 9.127 2.310", "In 12.242 8.328 3.391", "In 5.888 8.215 1.644", "In 11.935 3.608 5.675", "In 7.372 6.177 9.200", "In 2.201 7.872 1.345", "In 9.789 0.707 5.119", "In 12.280 2.487 8.901", "In 0.248 7.051 6.026", "In 0.798 11.087 4.042", "In 1.796 10.075 7.456", "In 10.267 10.885 11.809", "In 10.498 12.465 8.379", "Sb 4.982 9.945 7.303", "Sb 10.627 5.227 8.049", "Sb 4.151 10.888 2.542", "Sb 6.930 3.144 2.615", "Sb 10.488 1.221 11.283", "Sb 9.306 7.387 6.248", "Sb 1.110 10.966 0.754", "Sb 3.844 6.043 11.986", "Sb 1.315 5.085 3.580", "Sb 5.436 3.485 7.573", "O 12.651 0.409 8.444", "O 2.700 0.306 6.582", "O 7.893 7.594 1.467", "O 0.539 3.365 4.162", "O 10.848 3.359 7.557", "O 2.568 0.465 9.911", "O 5.928 12.380 11.672", "O 7.933 10.357 3.277", "O 12.323 5.335 6.969", "O 1.787 2.114 1.217", "O 11.191 12.234 10.456", "O 10.086 4.821 1.719", "O 0.955 10.315 9.497", "O 10.307 1.658 9.352", "O 5.514 5.234 8.597", "O 5.616 10.268 1.419", "O 1.700 5.508 5.495", "O 3.865 9.011 2.867", "O 9.731 0.406 3.070", "O 6.388 10.263 8.756", "O 3.595 10.953 8.287", "O 6.496 4.478 6.146", "O 8.480 0.857 10.968", "O 10.785 9.073 10.850", "O 12.479 6.152 3.877", "O 5.303 1.864 6.231", "O 6.048 8.972 5.934", "O 3.760 4.063 6.628", "O 7.073 2.788 8.260", "O 6.841 2.981 11.395", "O 6.567 8.804 12.222", "O 11.771 2.088 1.740", "O 10.393 7.556 2.676", "O 3.291 1.469 3.838", "O 3.802 1.601 12.004", "O 3.373 9.440 6.223", "O 2.023 6.465 12.495", "O 9.074 9.782 0.349", "O 2.017 5.979 8.495", "O 2.892 11.406 3.954", "O 9.693 5.367 6.237", "O 5.641 6.983 3.417", "O 11.628 5.205 9.702", "O 3.989 10.295 11.031", "O 4.263 7.198 0.820", "O 8.314 4.167 3.708", "O 5.519 11.584 6.268", "O 1.193 3.486 9.445", "O 5.491 3.992 3.576", "O 5.681 6.032 11.358", "O 10.326 0.056 0.028", "O 10.735 10.242 8.224", "O 0.432 8.464 7.537", "O 7.985 12.270 5.214", "O 0.499 11.058 6.202", "O 0.623 4.719 1.791", "O 7.618 12.459 1.015", "O 7.634 6.953 7.195", "O 8.262 7.170 4.589", "O 6.925 4.932 1.634", "O 10.616 6.947 12.557", "O 0.563 2.568 6.878", "O 11.064 8.030 5.578", "O 10.308 7.196 8.056", "O 12.427 4.794 12.154", "O 0.053 7.686 1.409", "O 8.316 2.512 1.366", "O 1.487 12.042 12.009", "O 0.473 7.696 10.546", "O 5.711 2.152 1.386", "O 8.464 12.010 8.196", "O 3.124 11.568 1.050", "O 8.394 5.819 11.443", "O 8.671 1.758 6.507", "O 1.638 9.297 12.626", "O 12.037 10.461 0.283", "O 8.352 10.759 10.774", "O 7.188 1.690 3.840", "O 3.721 7.527 10.629", "O 0.259 0.372 4.423", "O 5.875 0.340 8.596", "O 4.260 6.741 5.951", "O 8.932 9.357 6.497", "O 9.827 3.067 11.559", "O 2.982 4.108 3.220", "O 12.380 1.781 11.324", "O 4.152 2.520 8.722", "O 4.296 4.596 0.558", "O 2.984 4.650 10.909", "O 2.538 6.642 3.048", "O 1.248 9.830 2.333", "O 7.800 8.100 9.891", "O 0.477 12.357 1.982", "O 1.109 8.518 4.732", "O 5.394 12.053 3.454", "O 8.964 4.773 9.043", "O 11.580 10.287 3.956", "O 10.994 12.394 6.335", "O 10.397 2.744 4.632", "O 4.774 8.342 8.443"], "greatest_shear_stress_from_being_held_cubic_GPa": 1.4}, "network_in_r²SCAN": {"percent_of_atoms_by_their_number_of_bonds": {"In": {"4": 10, "5": 30, "6": 52, "7": 8}, "Sb": {"5": 10, "6": 90}, "O": {"2": 3, "3": 56, "4": 41}}, "bonds'_quartiles_Å": {"In–O": [2.104, 2.168, 2.255], "Sb–O": [1.957, 1.982, 2.024]}, "percent_of_linked_polyhedra_that_share": {"a corner": 70, "an edge": 29, "a face": 1}, "radius_of_a_cell's_widest_void_to_the_nuclei_Å": 2.3, "Bragg_strength": 0.24, "percent_of_crystal-like_atoms": 7, "mean_Bader_charges_e": {"In": 1.95, "Sb": 3.04, "O": -1.28}}, "edge_states_in_HSE06": {"highest_filled": {"atoms_that_it_is_spread_over": 10, "percent_on": {"In": 3, "Sb": 0, "O": 96}}, "lowest_empty": {"atoms_that_it_is_spread_over": 145, "percent_on": {"In": 41, "Sb": 6, "O": 53}}}, "warnings_on_these_values": ["permittivities: soft_polar_mode", "DD-PBE0's ε∞: coarse_field_mesh"], "values": {"gap, in eV": {"r²SCAN": 1.05, "TASK": 1.95, "HSE06": 2.07, "HISS": 3.07, "DD-PBE0": 2.76, "DD-RSH-CAM": 3.56}, "valence edge against a reference at the O atoms, in eV": {"r²SCAN": -10.32, "TASK": -10.86, "HSE06": -11.09, "HISS": -12.18, "DD-PBE0": -11.5, "DD-RSH-CAM": -12.3}, "conduction edge against a reference at the O atoms, in eV": {"r²SCAN": -9.26, "TASK": -8.91, "HSE06": -9.02, "HISS": -9.1, "DD-PBE0": -8.74, "DD-RSH-CAM": -8.75}, "electron's effective mass, in m₀": {"r²SCAN": 0.197, "TASK": 0.244, "HSE06": 0.218}, "optical permittivity ε∞": {"r²SCAN": 4.45, "DD-PBE0": 4.02}, "ions' part of the static permittivity": {"r²SCAN": 14.1}, "density, in g/cm³": {"r²SCAN": 6.77}, "mean In–O bond, in Å": {"r²SCAN": 2.194}, "mean Sb–O bond, in Å": {"r²SCAN": 1.992}, "mean number of bonds of In": {"r²SCAN": 5.58}, "mean number of bonds of Sb": {"r²SCAN": 5.9}, "mean number of bonds of O": {"r²SCAN": 3.38}}, "ageing_in_r²SCAN": {"trials": 686, "distinct_lower_forms_found,_summed_over_their_rounds": 2, "lower_forms_taken": 1, "each_cell's_fall_in_energy_eV": [0.16], "like_trials_afterwards_at_random_sites": 24, "falls_of_over_0.04_eV_in_those": []}, "note_on_the_runs": "A run of the ageing, or of its test, holds up to about 50 relaxations, of which only the longest gives the steps and atoms below. A figure in a warning there is one run's.", "run_times": ["anneals by molecular dynamics, and relaxations with a learned potential, and not DFT, 3 runs (160 atoms): 92 to 477 s each on one shared H100.", "r²SCAN relaxation of the atoms and the volume, in our DFT code, 2 runs (160 atoms): 152 to 183 s each on 16 vCPUs (Intel Xeon).", "rough r²SCAN relaxations that age the cell, in our DFT code, 229 runs (159 to 161 atoms): 220 to 2,698 s each on 8 vCPUs (AMD EPYC, Intel Xeon).", "r²SCAN relaxations of the ageing's lower forms, in our DFT code (160 atoms): 227 s on 16 vCPUs (Intel Xeon).", "permittivities by perturbation theory, in r²SCAN and then DD-PBE0, in our DFT code (160 atoms): 80 s on one H100.", "single points in r²SCAN, TASK, HSE06, HISS, DD-PBE0, DD-RSH-CAM, with the search for lower states, in our DFT code (160 atoms): 176 s on one H100.", "effective masses by perturbation theory, in r²SCAN, TASK and HSE06, in our DFT code (160 atoms): 25 s on one H100.", "r²SCAN relaxations that test the cell's ageing, in our DFT code (161 atoms): 3,864 s on 16 vCPUs (Intel Xeon)."]}